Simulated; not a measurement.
{"formula": "Ba2MgPt3Ga4", "space_group": "P-4m2", "property": "optical response and colour of a metal", "method": {"name": "r²SCAN", "program": "dft", "known_error": "In our tests on 21 metals, its reflectance near 633 nm missed the measured one by 4 percentage points in the median, but by 19 to 28 in copper, TiN and AuAl₂, and in an earlier test by 38 in VN."}, "notes": ["The spectrum is that of independent particles, without local fields or spin–orbit coupling. The free electrons' damping isn't calculated, but taken as 0.1 eV. The transitions between bands are smeared by 0.1 eV, and their lifetimes, which would smooth peaks and dips, are left out.", "A reflectance is a flat surface's at normal incidence, and the colour is that of its mirror reflection in daylight. They and ε are means over polarisations. The film is free-standing and has that mean ε, and the sunlight is AM1.5G. The sphere is far smaller than the wavelength, and a value for a range is a mean over photon energy.", "The lowest plasmon is taken as the first energy at which ε₁ rises through zero with an ε₂ under 2, or under 5 if that zero is sharp. The strongest peak of energy loss can lie far higher. Over 8 eV ε₁ often grazes zero, so the plasmon can be many eV wide, and another zero could have counted. Its energy hasn't been tested against measurement."], "values": {"unscreened_plasma_energy_of_free_electrons_eV": 3.93, "least_unscreened_plasma_energy_over_polarisations_eV": 2.98, "polarisation_of_plasmon_and_onset": "across c", "lowest_plasmon_eV": 11.91, "interband_onset_eV": null, "reflectance_percent": {"450 nm": 50, "550 nm": 58, "633 nm": 57, "650 nm": 58}, "permittivity_at_633_nm": {"ε1": -5.3, "ε2": 15}, "interband_ε2": {"0.5 eV": 77, "0.75 eV": 44, "1 eV": 28, "1.25 eV": 19, "1.5 eV": 21, "2 eV": 15, "3 eV": 7.5, "5 eV": 5.6}, "plasmonic_quality_−ε1/ε2_at_633_nm": 0.34, "colour_CIELAB": {"L*": 81, "a*": -5, "b*": 6, "C*": 8}, "sunlight_absorbed_by_an_opaque_piece_percent": 38, "daylight_through_a_10_nm_film_percent": 30, "width_of_hyperbolic_range_eV": 0.0, "absorption_of_a_small_sphere_in_water_um2_per_um3": {"400 to 700 nm": 25, "700 to 1350 nm": 6.1}, "mean_interband_ε2_from_800_to_2500_nm": 34}, "structure": {"cell": {"a": 4.494, "c": 10.792}, "sites": [["Ba", "2g", 0, 0.5, 0.2567], ["Mg", "1a", 0, 0, 0], ["Pt", "1b", 0.5, 0.5, 0], ["Pt", "2g", 0, 0.5, 0.6191], ["Ga", "1c", 0.5, 0.5, 0.5], ["Ga", "1d", 0, 0, 0.5], ["Ga", "2g", 0, 0.5, 0.8645]], "relaxed_in": "r²SCAN", "starting_structure": "a calculated one from the Alexandria database"}, "ground_state": {"method": "r²SCAN", "program": "dft", "energy_above_hull_meV_per_atom": 105, "magnetic_order": "none"}, "notes_on_the_results": {"notes": ["The free electrons' plasma energy is 3.93 eV (4.3 across c and 3.0 along c). The plasmon is given for light polarised across c, where the crystal conducts best. That polarisation's ε₁ first rises through zero at 4.65 eV, but with an ε₂ of 5.8 that is too damped to count as a plasmon. The lowest zero that is sharp, or has little loss, is the plasmon at 11.91 eV.", "For light polarised across c, the ε₂ of the transitions between bands is already over 1 at 0.3 eV, the lowest energy that is looked at, so no onset is given. A clear window, in which it stays under 1 just above the plasmon, is looked for only where the plasmon lies under 5 eV.", "At 633 nm, depending on the polarisation, it reflects 55% across c and 61% along c, a contrast of 6 points.", "Between 0.5 and 5 eV, a small sphere of it in water absorbs with its most prominent peak at 2.76 eV, where its cross-section for each volume is 44 μm² per μm³ and ε is −2.1 + 5.1i for the polarisation that absorbs most. By 5 eV that cross-section has risen further, to 80. The sphere's plasmon needs ε₁ near −3.5 and a small ε₂.", "From 6.54 eV to 7.02 eV, ε₁ is negative for one polarisation and positive for another, and that is the widest of several such stretches. But to count as hyperbolic it has to be larger in size than ε₂ in both, and no such range is 0.05 eV wide. Within that stretch it comes nearest at 6.80 eV, where ε is 0.35 + 4.3i across c and −0.27 + 4.0i along c."]}, "run_times": {"this_property": ["r²SCAN single point with independent-particle optics (10 atoms, 294 k-points, 147-point k-mesh for the optics, 160 bands, k·p interpolation between the k-points): 2.9 min on 4 vCPUs (Intel Xeon)."]}}